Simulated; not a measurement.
{"formula": "Hf6C2ON3", "space_group": "C2/m", "property": "relaxed structure and formation energy", "method": {"name": "r²SCAN", "program": "dft", "known_error": "On compounds other than oxides and halides in our tests, it missed measured formation enthalpies by 0.06 eV per atom and volumes by 1.6% on average. Its competing phases and elements may have used any of our builds. Put on one zero, their energies agreed within 0.13 meV per atom in nine of ten, but about one magnetic run in fifty ended in another state."}, "notes": ["A learned potential took the relaxation's first steps, and DFT finished it. No distortion of lower symmetry was looked for, except any that an order of spins or orbitals brings, so the crystal may be unstable against one.", "The values with spin–orbit coupling rest on a further run, with no atom moved. All the others leave it out.", "The hull is built from a list of measured and predicted phases of these elements, in the same method. Most of those were relaxed by a learned potential and then loosely by DFT, which in a few left the potential's cell as it was.", "In our tests the cohesive energies of 22 transition metals missed by 0.4 eV per atom on average, and a compound carries its elements' errors in proportion.", "The states at the Fermi level are averaged over about 0.1 eV.", "A label such as Hf1 counts that element's sites, in the structure's order.", "The formation energy is relative to hcp Hf, graphite, O₂ molecules and N₂ molecules.", "Our list of phases has no other structure of this formula, so none was compared."], "structure": {"cell": {"a": 5.612, "b": 9.713, "c": 5.595, "beta": 109.72}, "sites": [["Hf", "4i", 0.2657, 0, 0.7412], ["Hf", "8j", 0.2423, 0.325, 0.7527], ["C", "4g", 0, 0.3345, 0], ["O", "2a", 0, 0, 0], ["N", "2d", 0, 0.5, 0.5], ["N", "4h", 0, 0.1663, 0.5]], "relaxed_in": "r²SCAN", "before_relaxation": {"source": "a calculated one from the Alexandria database", "space_group": "C2/m", "cell": {"a": 5.622, "b": 9.736, "c": 5.609, "beta": 109.59}, "sites": [["Hf", "4i", 0.2639, 0, 0.7414], ["Hf", "8j", 0.2425, 0.3256, 0.7513], ["C", "4g", 0, 0.3341, 0], ["O", "2a", 0, 0, 0], ["N", "2d", 0, 0.5, 0.5], ["N", "4h", 0, 0.1669, 0.5]]}}, "values": {"formation_energy_eV_per_atom": -1.793, "energy_above_hull_meV_per_atom": 63, "cohesive_energy_eV_per_atom": 7.68, "band_gap_eV": 0.0, "states_at_fermi_level_per_eV_per_atom": 0.21, "unenhanced_sommerfeld_coefficient_mJ_per_K2_per_mol_of_atoms": 0.5, "density_g_per_cm3": 13.34, "volume_Å3_per_atom": 11.96, "magnetic_order": "none", "formation_energy_with_spin_orbit_eV_per_atom": -1.788, "band_gap_with_spin_orbit_eV": 0.0, "states_at_fermi_level_with_spin_orbit_per_eV_per_atom": 0.2, "dimensions_of_bonding": 3, "is_polar": false, "nearest_neighbours_Å": {"Hf–N": 2.18, "Hf–C": 2.25, "Hf–O": 2.35}, "neighbours": {"Hf1": "3 N (1 at 2.18 and 2 at 2.30 Å), 2 C at 2.26 Å and 1 O at 2.40 Å [HfN₃C₂O octahedron, angles 87 to 93°]", "Hf2": "3 N (1 at 2.22, 1 at 2.33 and 1 at 2.34 Å), 2 C at 2.25 Å and 1 O at 2.35 Å [HfN₃C₂O octahedron, angles 87 to 93°]", "C": "6 Hf (4 at 2.25 and 2 at 2.26 Å)", "O": "6 Hf (4 at 2.35 and 2 at 2.40 Å)", "N1": "6 Hf (2 at 2.18 and 4 at 2.33 Å)", "N2": "6 Hf (2 at 2.22, 2 at 2.30 and 2 at 2.34 Å)"}, "shortest_distances_of_other_pairs_Å": {"Hf–Hf": 3.1}, "lowest_mixture_of_other_formulas": [{"formula": "Hf2CN", "space_group": "I4_1/amd", "share_of_atoms": 0.667, "formation_energy_eV_per_atom": -1.568, "structure_is_from": "our own calculations"}, {"formula": "Hf3N2", "space_group": "R-3m", "share_of_atoms": 0.208, "formation_energy_eV_per_atom": -1.608, "structure_is_from": "the Materials Project"}, {"formula": "HfO2", "space_group": "P2_1/c", "share_of_atoms": 0.125, "formation_energy_eV_per_atom": -3.802, "structure_is_from": "the Materials Project"}], "energy_above_that_mixture_meV_per_atom": 63}, "notes_on_the_results": {"notes": ["Through its 2 C, 1 O and 3 N, each Hf shares edges with 12 Hf, and corners with 6 Hf (Hf–N/C/O–Hf 175 to 180°).", "No lower state came from starting with parallel spins."]}, "run_times": {"relaxation_and_ground_state": ["The learned potential PET-MAD, first guess at the structure, which DFT may not use (12 atoms): 17 s on 4 vCPUs (AMD EPYC).", "r²SCAN single point, 2 runs (12 atoms): 15 s (240 k-points, light settings) and 17 s (4×4×4 k-mesh, spin-polarised) on 4 vCPUs (AMD EPYC).", "r²SCAN single point, 3 runs (12 atoms): from 11 s (240 k-points, spin-polarised, light settings) to 17 s (600 k-points) on 16 vCPUs (AMD EPYC), summing to 39 s.", "r²SCAN relaxation, 2 runs (12 atoms): 16 s (256 k-points, 5 steps) and 28 s (600 k-points, 4 steps) on 16 vCPUs (AMD EPYC).", "r²SCAN single point with band energies (12 atoms, 288 k-points, bands at 452 k-points): 22 s on 16 vCPUs (AMD EPYC).", "r²SCAN single point with density of states (12 atoms, 150 k-points, 1,200-point k-mesh for the density of states): 14 s on 16 vCPUs (AMD EPYC).", "r²SCAN+SOC single point with density of states (12 atoms, 150 k-points, 1,200-point k-mesh for the density of states): 58 s on 16 vCPUs (AMD EPYC).", "Together these used 50 vCPU-minutes."]}}